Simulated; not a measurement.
{"formula": "Co2SnTa4Se12", "space_group": "C2/m", "property": "orbital make-up of the electronic states", "method": {"name": "r²SCAN+rVV10, with Löwdin's projections of the states", "program": "our DFT code", "known_error": "In our tests on 61 crystals, our DFT code and VASP agreed within 0.05 eV on a centre and 1 point on a share nine times in ten, but another choice of orbitals often changes a share by 10 to 60% of itself, and typically moves a centre by 0.1 eV, or by 0.3 for an early metal's d and 0.7 for a metal's p."}, "notes": ["Our DFT code projects the states on free atoms' orbitals, made orthogonal by Löwdin's method, and our own script averages over energy, so counts and shares are approximate.", "A shell's centre is the mean energy of the middle 80% of its filled states, over all its element's atoms, and its marks are the means around their 10% and 90% points. Its count includes its share of the bonds, so a formally empty shell has one too.", "Energies are from the Fermi level, and states are counted down to −12 eV, or −17 for Sn 5s, Sn 5p, Ta 5d and Se 4p. A shell may have gaps between its marks, so its centre is a mean and needn't be a level. Weight in a distant band can pull a mark far out, and the centre too.", "Densities of states are of both spins, and are converged to about 5%, except beside narrow peaks and in dips. Those at the Fermi level are averaged over about 0.1 eV, so beside a steep edge they take in its tail.", "The rest of the states lies in shells that aren't named, such as most elements' outer s, or in no orbital, as between the atoms. Most metals' empty p shells aren't projected on, so their neighbours' counts and shares take in part of that weight.", "These states are calculated without spin–orbit coupling, which would split Se 4p, Sn 5p and Ta 5d."], "caution": "The crystal's structure or ground state is in some doubt; see the notes after the results.", "values": {"filled_shells": {"Co 3d": {"electrons_per_atom": 7.8, "centre_eV": -1.9, "lower_mark_eV": -4.1, "upper_mark_eV": -0.8}, "Sn 5s": {"electrons_per_atom": 1.6, "centre_eV": -6.15, "lower_mark_eV": -9.6, "upper_mark_eV": -0.9}, "Sn 5p": {"electrons_per_atom": 2.1, "centre_eV": null, "lower_mark_eV": null, "upper_mark_eV": -0.7}, "Ta 5d": {"electrons_per_atom": 3.8, "centre_eV": null, "lower_mark_eV": null, "upper_mark_eV": -0.9}, "Se 4p": {"electrons_per_atom": 4.3, "centre_eV": -3.31, "lower_mark_eV": -5.6, "upper_mark_eV": -1.1}}, "states_at_the_fermi_level_per_eV_per_atom": 0.096, "mean_states_per_eV_per_atom_in_ranges_from_the_fermi_level": {"−1.5 to 0 eV": 0.72, "−0.3 to 0 eV": 0.2, "0 to 0.3 eV": 0.084, "0 to 1.5 eV": 0.33}, "shares_at_the_fermi_level_percent": {"Se 4p": 39, "Ta 5d": 38, "Co 3d": 10, "Sn 5p": 5, "Sn 5s": 4, "the rest": 4}, "states_at_the_fermi_level_per_eV_per_atom_of_its_element": {"Co 3d": 0.093, "Sn 5s": 0.07, "Sn 5p": 0.088, "Ta 5d": 0.17, "Se 4p": 0.059}}, "structure": {"cell": {"a": 13.168, "b": 3.383, "c": 19.933, "beta": 106.99}, "sites": [["Co", "4i", 0.2386, 0, 0.292], ["Sn", "2a", 0, 0, 0], ["Ta", "4i", 0.2525, 0, 0.5903], ["Ta", "4i", 0.3596, 0, 0.8328], ["Se", "4i", 0.0163, 0, 0.8632], ["Se", "4i", 0.1325, 0, 0.4545], ["Se", "4i", 0.1738, 0, 0.7529], ["Se", "4i", 0.2106, 0, 0.0917], ["Se", "4i", 0.3827, 0, 0.3959], ["Se", "4i", 0.391, 0, 0.7081]], "relaxed_in": "r²SCAN+rVV10", "starting_structure": "a calculated one from the Open Quantum Materials Database"}, "ground_state": {"method": "r²SCAN+rVV10", "program": "our DFT code", "energy_above_hull_meV_per_atom": 25, "magnetic_order": "none"}, "notes_on_the_results": {"notes": ["Part of Sn 5p lies far down, among the s bands, which pull its lower mark down to −11.6 eV, and can pull its centre too, which comes out at −3.57 eV, so neither is given as a value.", "Part of Ta 5d lies far down, among the s bands, which pull its lower mark down to −9.3 eV, and can pull its centre too, which comes out at −3.31 eV, so neither is given as a value.", "Within 1.5 eV of the Fermi level the density of states, per eV and atom and averaged over about 0.1 eV, is highest (1.19) at −1.45 eV. Within 1.5 eV of the Fermi level it is lowest (0.061) at +0.05 eV.", "The remaining notes are on the crystal's structure and ground state.", "The ground state's bands, in r²SCAN+rVV10, touch or overlap only slightly, and that functional can close a real gap."]}, "run_times": {"this_property": ["Our DFT code, r²SCAN+rVV10 single point with density of states (19 atoms, 11×11×11 k-mesh, 20×20×20 k-mesh for the density of states): 9.8 min on 16 vCPUs (AMD EPYC)."]}}